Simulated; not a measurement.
{"step": "Ge–H + H in a bond of the channel → bare Ge + H₂, in a cell of charge +1", "site": "a dangling bond on Ge, backed by two Si and one Ge", "place": "1.4 Å into the Si₀.₂₅Ge₀.₇₅ from interface 1, relaxed Si₀.₂₅Ge₀.₇₅(001) under SiO₂", "stack": "SiO₂ on relaxed Si₀.₂₅Ge₀.₇₅(001)", "series": ["H that takes the H off one passivated site (at H107, a dangling bond on Ge, backed by two Si and one Ge) in a stack of SiO₂ on relaxed Si₀.₂₅Ge₀.₇₅(001), by that H", "the step X–H + H in a bond of the channel → bare X + H₂, in a cell of charge +1 (X is the site's own atom), at the dangling bonds in a stack of SiO₂ on relaxed Si₀.₂₅Ge₀.₇₅(001)", "X–H + H in a bond of the channel → bare X + H₂, in a cell of charge +1 (X is the site's own atom), at the dangling bond that H107 leaves in a stack of SiO₂ on relaxed Si₀.₇₅Ge₀.₂₅(001), and in stacks of the same bonding, by the channel's share of Ge"], "model": "The clean cell has 212 atoms and is 11.2 × 11.2 Å in the plane. It repeats 18 Å of Si₀.₂₅Ge₀.₇₅ and 12 Å of amorphous SiO₂, with no vacuum. In the plane the Si₀.₂₅Ge₀.₇₅ has r²SCAN's lattice constant (a = 5.611 Å). The alloy is ordered, but its atoms that bond to the film's anions are all Si, and those that bear H are Ge. Its band edges are those of a 16-atom cell of another order, which in r²SCAN lay within 0.06 eV (about 10% of the gap) of the mean of six random 64-atom ones. The film is one small, fully bonded network of about 2.2 g/cm³, which stands in for the glass. The channel's atoms with one, two and three bonds to O number 5, 2 and 1 at interface 1, and 4, 3 and 2 at interface 2. The cell has the bonds of a model of SiO₂ on relaxed Si₀.₅Ge₀.₅(001). That is one of 48 networks that were annealed by switching bonds under a model of springs, with four H atoms on chosen sorts of site. The learned potential PET-MAD relaxed the lowest, and r²SCAN chose among eight for a low energy, a clean gap, a small field in the channel and a usual density. The cell was aged until 47 anneals and pushes with PET-MAD proposed nothing that r²SCAN put 0.01 eV lower. r²SCAN then relaxed its atoms and its period. A real interface has many local structures, and this is only one. The alloy's order has two planes of pure Ge and two of half Ge in turn, which a trend with depth will follow.", "method": "Plane-wave PAW DFT in our DFT code, with waves that fade out about a cutoff of 510 eV and end at 561, the one k-point (¼, ¼, ¼) and 0.01 eV of Gaussian smearing. A model of springs sketched routes for this step, with its possible partners and the sides from which they meet. A learned potential followed those, and proposed 3 routes. The meta-GGA r²SCAN took a single point at each one's top, and relaxed the ends of the lowest 2, with all atoms free in a fixed lattice. It ran a climbing-image nudged elastic band of five inner images on 2 of them, and the one with about the lowest top is given, with a preference for the named bonds and for low ends. The screened hybrid HSE06 then relaxed that route's ends and band again. The values in the double range-separated hybrid HISS are single points on HSE06's structures. A charge's periodic images are removed by this study's own solution of Komsa and Pasquarello's model for layered dielectrics. A band edge is the bulk's in the same functional, lined up by the potential in its layer. Every functional's start, top and end were solved with a search for lower electronic states. This is one step at one site of one model, and another mechanism can be lower. The energies have no vibrations, tunnelling or temperature.", "known_errors": "Against 10 measured activation energies of H₂'s reaction with dangling bonds and of the H's loss, with zero-point terms, HSE06 was 0.35 eV off on average (16% of their size). That missed our marks, but beat predicting no change between like cases. The others' mean misses were: HISS 0.36 eV (17%), r²SCAN 0.39 eV (18%). At the Si and Ge of a channel, its barriers counted from H₂ in the gas were on average 0.33 eV too low (21%), and its energies to free an H atom 0.48 eV too high (18%). Some of the measured barriers count from H₂ dissolved in the oxide, which could move that first error by 0.1 eV (6%) either way. Those are all in Si, SiGe, SiC or SiO₂, and no other material's, passivant's or step's energy was checked. This stack's HSE06 barrier for electrons from Si₀.₂₅Ge₀.₇₅ into amorphous SiO₂, as a mean over its interfaces, is 0.81 eV (26%) under one laboratory's measurement. In 162 cases drawn at random, a wider search from another seed found a top over 0.1 eV lower in r²SCAN for 11, by up to 1.05 eV (65% of its barrier). In 124 cases, VASP's r²SCAN barrier on the same structures differed by 0.01 eV on average (0.9%). A site alone was relaxed once from the clean stack's structure, with no search for lower forms. ", "notes": ["In r²SCAN another route's start, with the reactants placed otherwise, lies 0.06 eV under this one's, so the barrier from there is that much higher."], "conventions": "The reaction energy is the end's less the start's. Each is this route's own local minimum, with the reactants or the products side by side, and their lowest form can lie well under it. Atoms keep their numbers in the clean stack, but for added ones and the site's own H, which follow those, and z runs across the layers. Each near atom is given in one periodic image, so a bond may cross the cell's edge. An IAO charge is an atom's charge in our DFT code's intrinsic atomic orbitals. This thin cell's gap is wider than the bulk's, so it can hold a carrier on atoms that it would leave in a thick layer.", "bonds_in_HSE06": {"broken": ["Si92–H214", "Ge100–H213", "Ge100–H214"], "formed": ["Si92–Ge100", "H213–H214"]}, "barrier_eV": {"HSE06": 0.8, "HISS": 0.95, "r²SCAN": 0.77}, "reverse_barrier_eV": {"HSE06": 0.88, "HISS": 0.96, "r²SCAN": 0.88}, "reaction_energy_eV": {"HSE06": -0.09, "HISS": -0.01, "r²SCAN": -0.11}, "eV over the neutral dangling bond alone, H₂ in the gas and a hole at the valence edge of Si₀.₂₅Ge₀.₇₅": {"start": {"HSE06": 0.28, "HISS": 0.06, "r²SCAN": 0.49}, "top": {"HSE06": 1.08, "HISS": 1.01, "r²SCAN": 1.26}, "end": {"HSE06": 0.19, "HISS": 0.05, "r²SCAN": 0.38}}, "agreement_of_the_functionals": {"spread_of_the_barrier": "0.18 eV, or 22% of HSE06's barrier", "all_give_the_reaction_energy_one_sign": true}, "paths": {"HSE06": {"distance_along_it_angstrom": [0.0, 0.51, 0.98, 1.63, 2.52, 3.27, 4.14], "uncorrected_energy_eV": [0.0, 0.04, 0.17, 0.8, -0.01, -0.07, -0.07], "lengths_angstrom": {"Si92–Ge100": [2.95, 2.95, 2.81, 2.51, 2.38, 2.37, 2.37], "Si92–H214": [1.59, 1.57, 1.57, 1.92, 2.72, 3.06, 3.34], "Si99–H214": [3.43, 3.16, 2.88, 2.93, 3.26, 3.27, 3.1], "Ge100–H213": [1.53, 1.53, 1.53, 1.65, 2.22, 2.39, 2.71], "Ge100–H214": [1.71, 1.73, 1.78, 1.71, 2.08, 2.3, 2.88], "H213–H214": [2.28, 2.15, 1.9, 1.17, 0.76, 0.76, 0.75]}}, "r²SCAN": {"distance_along_it_angstrom": [0.0, 0.9, 1.65, 2.37, 2.99, 3.75, 4.3], "uncorrected_energy_eV": [0.0, 0.14, 0.77, 0.09, -0.03, -0.07, -0.09], "lengths_angstrom": {"Si92–Ge100": [2.96, 2.82, 2.49, 2.38, 2.37, 2.36, 2.36], "Si92–H214": [1.59, 1.57, 1.93, 2.6, 2.9, 3.22, 3.47], "Si99–H214": [3.43, 2.91, 2.92, 3.18, 3.21, 3.11, 3.1], "Ge100–H213": [1.52, 1.52, 1.65, 2.16, 2.41, 2.6, 2.78], "Ge100–H214": [1.7, 1.77, 1.72, 2.05, 2.25, 2.69, 3.08], "H213–H214": [2.29, 1.98, 1.16, 0.77, 0.75, 0.75, 0.74]}}}, "hydrogen's_vibrations_in_r²SCAN": {"moving_atoms_with_all_others_held": ["H213", "H214"], "harmonic_modes_per_cm": {"start": [355, 588, 718, 1031, 1779, 2134], "top": ["1262i", 450, 643, 816, 1459, 1732], "end": [183, 231, 310, 448, 482, 4366]}, "zero_point_energy_to_add_eV": {"barrier": {"H": -0.093, "D": -0.066}, "reverse_barrier": {"H": -0.057, "D": -0.04}, "reaction_energy": {"H": -0.036, "D": -0.026}}}, "rates": {"about": "Estimates as (kT/h) exp(−barrier/kT), with any zero-point term above, and with no entropy or tunnelling. They are for atoms that already lie as at that end, so the supply of a reactant isn't in them. A barrier under 0.15 eV has none, nor has a path with no top between its ends, or an end that is held or that lies over a dip. The isotope ratio is from the harmonic partition functions of the modes above. An error of 0.1 eV is a factor of 18 at 125 °C, and of 6 at 400 °C.", "forward at 125 °C": {"log10_per_second": {"HSE06": 4.0, "HISS": 2.1, "r²SCAN": 4.3}, "spread_in_decades": 2.2, "rate_over_that_with_D_for_every_moving_H": 2.4}, "forward at 400 °C": {"log10_per_second": {"HSE06": 7.9, "HISS": 6.7, "r²SCAN": 8.1}, "spread_in_decades": 1.4, "rate_over_that_with_D_for_every_moving_H": 1.8}, "reverse at 125 °C": {"log10_per_second": {"HSE06": 2.5, "HISS": 1.5, "r²SCAN": 2.5}, "spread_in_decades": 1.0, "rate_over_that_with_D_for_every_moving_H": 3.1}, "reverse at 400 °C": {"log10_per_second": {"HSE06": 7.0, "HISS": 6.4, "r²SCAN": 7.0}, "spread_in_decades": 0.6, "rate_over_that_with_D_for_every_moving_H": 2.4}}, "electrons_in_HSE06": {"gap of Si₀.₂₅Ge₀.₇₅, eV": 0.83, "start": {"iao_charges": {"H213": -0.02, "H214": -0.07, "Ge100": 0.23, "Si92": 0.16, "Si99": 0.58}}, "top": {"iao_charges": {"H213": 0.02, "H214": 0.13, "Ge100": 0.08, "Si92": -0.01, "Si99": 0.57}, "localised orbitals over the valence edge of Si₀.₂₅Ge₀.₇₅": [{"eV": 0.95, "spin": "both", "filling": 0.0, "largest_shares": {"H214": 0.08, "Ge100": 0.07, "Ge93": 0.06, "Si99": 0.05}}]}, "end": {"iao_charges": {"H213": 0.0, "H214": 0.02, "Ge100": 0.2, "Si92": 0.0, "Si99": 0.58}, "localised orbitals over the valence edge of Si₀.₂₅Ge₀.₇₅": [{"eV": 0.32, "spin": "both", "filling": 0.0, "largest_shares": {"Ge100": 0.37}}]}}, "ends_in_HSE06": {"start": [{"atom": "H213", "bonds_angstrom": {"Ge100": 1.526}}, {"atom": "H214", "bonds_angstrom": {"Si92": 1.587, "Ge100": 1.708}, "bond_angles_degrees": [127.2]}, {"atom": "Ge100", "bonds_angstrom": {"H213": 1.526, "H214": 1.708, "Si97": 2.434, "Ge93": 2.443}, "bond_angles_degrees": [89.7, 96.2, 108.8, 115.3, 119.6, 124.5]}, {"atom": "Si92", "bonds_angstrom": {"H214": 1.587, "Ge83": 2.387, "Si99": 2.394, "Ge84": 2.424}, "bond_angles_degrees": [85.1, 100.9, 109.6, 111.5, 117.6, 131.2]}, {"atom": "Si99", "bonds_angstrom": {"O182": 1.65, "Si92": 2.394, "Si104": 2.415, "Ge91": 2.443}, "bond_angles_degrees": [98.4, 102.6, 106.7, 108.7, 117.0, 122.7]}], "end": [{"atom": "H213", "bonds_angstrom": {"H214": 0.747}}, {"atom": "H214", "bonds_angstrom": {"H213": 0.747}}, {"atom": "Ge100", "bonds_angstrom": {"Si92": 2.366, "Ge93": 2.437, "Si97": 2.447}, "bond_angles_degrees": [108.4, 115.1, 128.6]}, {"atom": "Si92", "bonds_angstrom": {"Ge100": 2.366, "Si99": 2.397, "Ge84": 2.414, "Ge83": 2.426}, "bond_angles_degrees": [85.1, 97.1, 109.2, 110.8, 114.7, 128.7]}, {"atom": "Si99", "bonds_angstrom": {"O182": 1.655, "Si92": 2.397, "Si104": 2.414, "Ge91": 2.442}, "bond_angles_degrees": [101.9, 102.6, 107.8, 108.9, 115.6, 119.6]}]}, "near_atoms_in_HSE06_angstrom": {"start": {"H214": [0.41, 0.04, -1.13], "H213": [0.54, 0.91, 0.98], "Ge100": [0.49, 1.58, -0.39], "Si92": [-0.86, -0.65, -1.77], "Si99": [-2.63, -1.29, -0.29], "O182": [-2.43, -1.42, 1.34], "O201": [3.09, -0.57, 0.88], "O156": [1.81, 0.59, 2.89], "Si97": [-1.45, 3.05, -0.48], "O195": [-1.59, 2.97, 1.18], "Ge84": [0.74, -1.99, -3.01], "Ge93": [2.45, 2.36, -1.62], "Ge83": [-1.99, 0.9, -3.19], "Si123": [3.26, 0.05, 2.37], "O183": [0.93, 3.64, 1.27], "O185": [0.59, -1.58, 3.7], "Si124": [1.04, -0.1, 4.15], "Si117": [-0.47, 3.7, 2.11], "Si104": [-4.33, 0.42, -0.47], "Si113": [-3.09, -2.44, 2.42], "O203": [-0.26, 0.74, 4.6], "O165": [-0.19, 3.11, 3.55], "Ge82": [0.94, 3.76, -3.02], "Ge91": [-3.39, -3.28, -1.48], "O154": [-4.73, 0.87, 1.05], "O158": [-2.49, -3.9, 2.07], "O209": [-4.69, -2.57, 2.24]}, "top, those over 0.1 Å from the start": {"H214": [0.0, 0.0, 0.0], "H213": [0.46, 0.79, 0.73], "Ge100": [0.39, 1.48, -0.77], "Si92": [-0.77, -0.55, -1.67]}, "end, those over 0.1 Å from the start": {"H214": [-0.76, 0.37, 1.53], "H213": [-0.02, 0.45, 1.57], "Ge100": [0.29, 1.41, -0.94], "Si92": [-0.77, -0.58, -1.67]}}, "other_routes_in_r²SCAN": ["Its top lies 0.08 eV over the given one's."], "run_times": ["r²SCAN relaxation in our DFT code (212 atoms): 55 s on 16 vCPUs (AMD EPYC).", "r²SCAN single point with a search for lower states in our DFT code, 5 runs (211 to 213 atoms): 140 to 331 s each on 16 vCPUs (AMD EPYC, AMD EPYC 9755, Intel Xeon).", "sketches of the reaction's routes from a model of springs: 3 s on 2 vCPUs (AMD EPYC).", "searches for saddles and their ends with a learned potential, and not DFT (213 atoms): 43 s on one shared H100.", "r²SCAN single point in our DFT code, 3 runs (213 atoms): 42 to 85 s each on 16 vCPUs (AMD EPYC 9755, AMD EPYC 9R45, Intel Xeon 6975P-C).", "r²SCAN relaxation of a reaction's end in our DFT code, 5 runs (211 to 213 atoms): 115 to 228 s each on 16 vCPUs (AMD EPYC, Intel Xeon).", "r²SCAN elastic band in our DFT code, 2 runs (213 atoms): 1,159 to 1,702 s each on 16 vCPUs (Intel Xeon).", "HSE06 relaxation in our DFT code (212 atoms): 328 s on 16 vCPUs (AMD EPYC).", "HSE06 single point with a search for lower states in our DFT code, 2 runs (211 to 212 atoms): 38 to 40 s each on one H200.", "HSE06 relaxation of a reaction's end in our DFT code, 2 runs (213 atoms): 484 to 726 s each on 16 vCPUs (Intel Xeon).", "HSE06 elastic band in our DFT code (213 atoms): 2,347 s on 32 vCPUs (AMD EPYC).", "HSE06 single point with a search for lower states in our DFT code, 3 runs (213 atoms): 563 to 1,246 s each on 32 vCPUs (AMD EPYC, Intel Xeon).", "HSE06 relaxation of a reaction's end in our DFT code (211 atoms): 20 s on one H200.", "HISS single point with a search for lower states in our DFT code, 3 runs (213 atoms): 774 to 2,115 s each on 32 vCPUs (AMD EPYC, Intel Xeon).", "HISS single point with a search for lower states in our DFT code (212 atoms): 64 s on one H100.", "HISS single point with a search for lower states in our DFT code (211 atoms): 68 s on one H200.", "r²SCAN displacements of hydrogen in our DFT code, 3 runs (213 atoms): 417 to 1,426 s each on 16 vCPUs (Intel Xeon, Intel Xeon 6975P-C)."]}